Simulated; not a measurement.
{"formula": "LaB5O9", "space_group": "P2_1/c", "property": "electric field gradients and quadrupole couplings", "method": {"name": "r²SCAN", "program": "dft", "known_error": "In our tests on 74 crystals, 83 quadrupole couplings of various elements lay typically 10% from the measured ones, and within 25% four times in five, though small ones can be far off."}, "notes": ["The gradients are for atoms at rest. Vzz is the tensor's principal value of largest size. A coupling is the size of eQVzz/h, for the isotope's tabulated quadrupole moment Q (Stone, IAEA, INDC(NDS)-0833, 2021). A site's number counts its element's sites in the structure's order.", "The remaining notes are on the crystal's structure and ground state.", "The gap in r²SCAN is typically 20 to 30% too narrow, by our tests."], "caution": "Some of these results are doubtful; see the notes after them.", "values": {"sites": {"La": {"Vzz_1e21_V_per_m2": -8.99, "asymmetry": 0.88, "isotope": "139La", "quadrupole_coupling_size_MHz": 44.8, "highest_NQR_line_MHz": 8.79}, "B1": {"Vzz_1e21_V_per_m2": 2.94, "asymmetry": 0.11, "Vzz_axis": "at 83° to its shortest bond (to O)", "isotope": "11B", "quadrupole_coupling_size_MHz": 2.89, "highest_NQR_line_MHz": 1.45}, "B2": {"Vzz_1e21_V_per_m2": -0.33, "asymmetry": 0.83, "Vzz_axis": "at 19° to its shortest bond (to O)", "isotope": "11B", "quadrupole_coupling_size_MHz": 0.324, "highest_NQR_line_MHz": 0.18}, "B3": {"Vzz_1e21_V_per_m2": 2.52, "asymmetry": 0.07, "Vzz_axis": "at 88° to its shortest bond (to O)", "isotope": "11B", "quadrupole_coupling_size_MHz": 2.47, "highest_NQR_line_MHz": 1.24}, "B4": {"Vzz_1e21_V_per_m2": 2.42, "asymmetry": 0.32, "Vzz_axis": "at 89° to its shortest bond (to O)", "isotope": "11B", "quadrupole_coupling_size_MHz": 2.38, "highest_NQR_line_MHz": 1.21}, "B5": {"Vzz_1e21_V_per_m2": -0.32, "asymmetry": 0.66, "Vzz_axis": "at 51° to its shortest bond (to O)", "isotope": "11B", "quadrupole_coupling_size_MHz": 0.315, "highest_NQR_line_MHz": 0.169}, "O1": {"Vzz_1e21_V_per_m2": -9.51, "asymmetry": 0.9, "isotope": "17O", "quadrupole_coupling_size_MHz": 5.89, "highest_NQR_line_MHz": 1.58}, "O2": {"Vzz_1e21_V_per_m2": 7.47, "asymmetry": 0.42, "isotope": "17O", "quadrupole_coupling_size_MHz": 4.62, "highest_NQR_line_MHz": 1.34}, "O3": {"Vzz_1e21_V_per_m2": 8.29, "asymmetry": 0.17, "isotope": "17O", "quadrupole_coupling_size_MHz": 5.13, "highest_NQR_line_MHz": 1.53}, "O4": {"Vzz_1e21_V_per_m2": 9.46, "asymmetry": 0.41, "isotope": "17O", "quadrupole_coupling_size_MHz": 5.85, "highest_NQR_line_MHz": 1.7}, "O5": {"Vzz_1e21_V_per_m2": -5.35, "asymmetry": 0.71, "isotope": "17O", "quadrupole_coupling_size_MHz": 3.31, "highest_NQR_line_MHz": 0.919}, "O6": {"Vzz_1e21_V_per_m2": 8.25, "asymmetry": 0.25, "isotope": "17O", "quadrupole_coupling_size_MHz": 5.11, "highest_NQR_line_MHz": 1.51}, "O7": {"Vzz_1e21_V_per_m2": 9.8, "asymmetry": 0.15, "isotope": "17O", "quadrupole_coupling_size_MHz": 6.06, "highest_NQR_line_MHz": 1.81}, "O8": {"Vzz_1e21_V_per_m2": 7.75, "asymmetry": 0.58, "isotope": "17O", "quadrupole_coupling_size_MHz": 4.8, "highest_NQR_line_MHz": 1.36}, "O9": {"Vzz_1e21_V_per_m2": -8.74, "asymmetry": 0.92, "isotope": "17O", "quadrupole_coupling_size_MHz": 5.41, "highest_NQR_line_MHz": 1.45}}}, "structure": {"cell": {"a": 6.45, "b": 11.719, "c": 8.182, "beta": 105.12}, "sites": [["La", "4e", 0.2494, 0.1742, 0.3582], ["B", "4e", 0.1457, 0.0351, 0.7447], ["B", "4e", 0.1886, 0.6299, 0.9083], ["B", "4e", 0.2262, 0.7482, 0.1695], ["B", "4e", 0.2889, 0.0539, 0.0446], ["B", "4e", 0.4821, 0.5983, 0.7738], ["O", "4e", 0.0674, 0.5254, 0.8386], ["O", "4e", 0.1115, 0.7222, 0.7823], ["O", "4e", 0.1379, 0.6601, 0.0659], ["O", "4e", 0.2194, 0.5137, 0.4025], ["O", "4e", 0.2402, 0.1663, 0.0466], ["O", "4e", 0.2792, 0.0999, 0.6758], ["O", "4e", 0.4011, 0.0095, 0.1973], ["O", "4e", 0.4127, 0.699, 0.6629], ["O", "4e", 0.4161, 0.6127, 0.9302]], "relaxed_in": "r²SCAN", "starting_structure": "a measured one from the Crystallography Open Database"}, "ground_state": {"method": "r²SCAN", "program": "dft", "energy_above_hull_meV_per_atom": 0, "magnetic_order": "none"}, "notes_on_the_results": {"notes": ["By Löwdin's projections, B1's p orbital along the axis of Vzz holds 0.46 electrons, and the two across it 0.62 each on average; B3's p orbital along the axis of Vzz holds 0.51 electrons, and the two across it 0.62 each on average; B4's p orbital along the axis of Vzz holds 0.53 electrons, and the two across it 0.62 each on average. These counts move charge from anions to cations, so they compare only between sites with like neighbours, and to about 0.03 electron. In our tests an imbalance of under 0.2 electron followed the gradient poorly.", "Where the asymmetry is near 1, Vzz's sign and axis say little."]}, "run_times": {"this_property": ["r²SCAN single point with electric field gradients (60 atoms, 72 k-points): 17 s on 16 vCPUs (AMD EPYC).", "r²SCAN single point (60 atoms, 72 k-points): 61 s on 16 vCPUs (Intel Xeon).", "Together these used 21 vCPU-minutes."]}}